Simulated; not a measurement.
{"material": "monolayer SnSe on Ta₂Se", "family": "contacts to monolayer semiconductors", "design": {"channel": "SnSe", "contact": "Ta2Se", "face": null}, "system": "monolayer SnSe on Ta₂Se", "channel": "SnSe", "contact": "Ta₂Se", "contact_structure": "tetragonal", "contact_face": "(001)", "method": "One unstrained sheet on a slab of the contact, relaxed in r²SCAN+rVV10 by our DFT code, with 0.1 eV of Gaussian smearing, from a structure that the learned potential PET-MAD had chosen and relaxed. The free sheet's HSE06 band edges, with spin–orbit shifts from r²SCAN in VASP, are placed by the electrostatic potential at the sheet's innermost atoms. The values are the cells' weighted mean.", "check_against_measurements": {"summary": "Against published spectra of 18 monolayers on clean conductors (such as those of Bruix et al.), hole barriers were 0.20 eV off (root mean square, and 0.64 at worst), and the change from one channel to another 0.13 eV off, while three monolayer transistors' electron barriers (Xing et al. and Liu et al.) were 0.16 to 0.63 eV under the calculated ones. The change from one contact to another is much less sure: in those spectra it was 0.23 eV off, no better than predicting no change (0.20), and in devices, mostly of thicker flakes that were calculated as one sheet, it was 0.34 eV off against 0.42, a gain that rests on one laboratory's series, with only 5 of 14 large calculated changes measured at half their size or more. One more measured contact gave no result, as its relaxation didn't settle. A later comparison, with one spectrum each of MoSSe, WSSe, PtTe₂, phosphorene, arsenene and PbI₂ (such as that of Sakano et al.), was worse: their hole barriers were 0.38 eV off (0.73 for phosphorene), and a change of channel 0.41 eV, against 0.73 for predicting none. Beyond those, only the dichalcogenides of Mo and W, PtSe₂, InSe and GaSe were compared. The other properties, the metallic compounds and most of the other contacts weren't.", "properties": {"electron barrier": {"bar": "missed, with an error of 0.23 eV in a change of contact in spectra, against 0.20 for predicting no change, though it met the bar in devices and, over all the spectra, for a change of channel", "least_change_taken_as_resolved": "0.45 eV"}, "hole barrier": {"bar": "missed, with an error of 0.23 eV in a change of contact in spectra, against 0.20 for predicting no change, though it met the bar in devices and, over all the spectra, for a change of channel", "least_change_taken_as_resolved": "0.45 eV"}}, "failed": {"a barrier's change between two contacts, against spectra": "an error in a change of 0.23 eV, against a bar of 0.40 and 0.20 for predicting no change, though it beat that against devices"}}, "limits": "This is an ideal, clean and static contact to an undoped sheet, unlike a metal that is evaporated straight onto one. The free sheet's edges are moved rigidly, which leaves out the contact's screening of the gap and the mixing of their states. Barriers read from transistors can be far lower. Only pure Fe, Co and Ni have spin, and no charge density wave is looked for, though a contact's free top layer can relax into one. The sheet can shift one thin slab's work function by up to about 0.3 eV.", "definitions": "The electron barrier is the sheet's conduction edge less the Fermi level, and the hole barrier the Fermi level less its valence edge. The spacing is between the two facing planes of atoms. The work of separation parts the two without letting either relax.", "free_sheet": {"structure": "puckered", "lattice_A": [4.163, 4.5], "ionisation_energy_eV": 4.752, "electron_affinity_eV": 3.206}, "values": {"electron_barrier_eV": 0.622, "hole_barrier_eV": 0.923, "work_function_of_slab_underside_eV": 3.772, "vacuum_level_change_on_adding_sheet_eV": 0.121, "rigid_work_of_separation_J_per_m2": 0.369, "spacing_between_outer_planes_A": 3.242}, "cells": [{"contact_thickness": "1 layer", "contact_strains": [0.0245, -0.0327], "area_A2": 112.41, "weight": 0.797, "values": {"electron_barrier_eV": 0.612, "hole_barrier_eV": 0.933, "work_function_of_slab_underside_eV": 3.76, "vacuum_level_change_on_adding_sheet_eV": 0.123, "rigid_work_of_separation_J_per_m2": 0.371, "spacing_between_outer_planes_A": 3.241}, "largest_force_eV_per_A": 0.023, "structure_from_learned_potential": {"cell_A": [[8.326, 4.5, 0.0], [-8.326, 9.0, 0.0], [0.0, 0.0, 27.391]], "symbols": ["Sn", "Sn", "Se", "Se", "Sn", "Sn", "Se", "Se", "Sn", "Sn", "Se", "Se", "Sn", "Sn", "Se", "Se", "Sn", "Sn", "Se", "Se", "Sn", "Sn", "Se", "Se", "Se", "Se", "Se", "Se", "Se", "Se", "Se", "Se", "Se", "Se", "Ta", "Ta", "Ta", "Ta", "Ta", "Ta", "Ta", "Ta", "Ta", "Ta", "Ta", "Ta", "Ta", "Ta", "Ta", "Ta", "Ta", "Ta", "Ta", "Ta", "Ta", "Ta", "Ta", "Ta", "Ta", "Ta", "Ta", "Ta", "Ta", "Ta", "Ta", "Ta", "Ta", "Ta", "Ta", "Ta", "Ta", "Ta", "Ta", "Ta", "Se", "Se", "Se", "Se", "Se", "Se", "Se", "Se", "Se", "Se"], "positions_A": [[-7.417, 15.387, 17.524], [-5.329, 17.641, 20.391], [-7.409, 15.745, 20.214], [-5.336, 17.961, 17.685], [-7.407, 19.859, 17.456], [-5.336, 22.142, 20.36], [-7.414, 20.252, 20.131], [-5.325, 22.507, 17.662], [-3.23, 10.882, 17.52], [-1.174, 13.147, 20.371], [-3.254, 11.254, 20.198], [-1.184, 13.482, 17.668], [-3.258, 15.375, 17.485], [-1.176, 17.65, 20.358], [-3.251, 15.744, 20.179], [-1.166, 17.985, 17.65], [-3.254, 19.849, 17.46], [-1.17, 22.143, 20.37], [-3.249, 20.251, 20.134], [-1.157, 22.48, 17.667], [0.907, 15.365, 17.505], [2.989, 17.66, 20.346], [0.91, 15.759, 20.178], [2.988, 17.99, 17.633], [-4.995, 8.098, 14.223], [-2.502, 4.054, 14.237], [-1.662, 7.205, 14.243], [-0.833, 10.36, 14.232], [0.007, 0.006, 14.232], [0.833, 3.158, 14.221], [1.668, 6.309, 14.21], [2.496, 9.46, 14.214], [4.162, 2.249, 14.217], [5.0, 5.402, 14.223], [1.248, 11.484, 12.994], [3.752, 7.431, 12.997], [-3.742, 6.079, 12.997], [-2.913, 9.223, 13.005], [-2.079, 12.379, 13.002], [-1.248, 2.032, 13.006], [-0.421, 5.181, 13.002], [0.413, 8.331, 13.001], [2.081, 1.127, 12.996], [2.915, 4.278, 12.995], [-4.995, 8.1, 11.376], [-2.497, 4.05, 11.379], [-1.663, 7.2, 11.379], [-0.833, 10.352, 11.376], [-0.0, 0.002, 11.378], [0.834, 3.153, 11.373], [1.667, 6.3, 11.367], [2.498, 9.45, 11.372], [4.163, 2.25, 11.37], [4.996, 5.399, 11.372], [1.249, 11.476, 9.838], [3.747, 7.425, 9.838], [-3.747, 6.075, 9.838], [-2.914, 9.226, 9.838], [-2.082, 12.376, 9.838], [-1.249, 2.025, 9.838], [-0.416, 5.175, 9.838], [0.416, 8.326, 9.838], [2.082, 1.125, 9.838], [2.914, 4.275, 9.838], [-4.996, 8.1, 8.221], [-2.498, 4.05, 8.221], [-1.665, 7.2, 8.221], [-0.833, 10.351, 8.221], [0.0, 0.0, 8.221], [0.833, 3.15, 8.221], [1.665, 6.3, 8.221], [2.498, 9.45, 8.221], [4.163, 2.25, 8.221], [4.996, 5.4, 8.221], [1.249, 11.476, 7.0], [3.747, 7.425, 7.0], [-3.747, 6.075, 7.0], [-2.914, 9.226, 7.0], [-2.082, 12.376, 7.0], [-1.249, 2.025, 7.0], [-0.416, 5.175, 7.0], [0.416, 8.326, 7.0], [2.082, 1.125, 7.0], [2.914, 4.275, 7.0]]}, "structure_after_dft": {"cell_A": [[8.326, 4.5, 0.0], [-8.326, 9.0, 0.0], [0.0, 0.0, 27.391]], "symbols": ["Sn", "Sn", "Se", "Se", "Sn", "Sn", "Se", "Se", "Sn", "Sn", "Se", "Se", "Sn", "Sn", "Se", "Se", "Sn", "Sn", "Se", "Se", "Sn", "Sn", "Se", "Se", "Se", "Se", "Se", "Se", "Se", "Se", "Se", "Se", "Se", "Se", "Ta", "Ta", "Ta", "Ta", "Ta", "Ta", "Ta", "Ta", "Ta", "Ta", "Ta", "Ta", "Ta", "Ta", "Ta", "Ta", "Ta", "Ta", "Ta", "Ta", "Ta", "Ta", "Ta", "Ta", "Ta", "Ta", "Ta", "Ta", "Ta", "Ta", "Ta", "Ta", "Ta", "Ta", "Ta", "Ta", "Ta", "Ta", "Ta", "Ta", "Se", "Se", "Se", "Se", "Se", "Se", "Se", "Se", "Se", "Se"], "positions_A": [[-7.438, 15.413, 17.526], [-5.331, 17.621, 20.399], [-7.412, 15.742, 20.217], [-5.338, 17.961, 17.716], [-7.397, 19.875, 17.426], [-5.327, 22.12, 20.353], [-7.408, 20.247, 20.098], [-5.312, 22.513, 17.686], [-3.219, 10.91, 17.517], [-1.165, 13.127, 20.361], [-3.253, 11.254, 20.196], [-1.187, 13.483, 17.683], [-3.256, 15.4, 17.483], [-1.178, 17.627, 20.344], [-3.253, 15.736, 20.176], [-1.165, 17.992, 17.659], [-3.273, 19.845, 17.418], [-1.173, 22.132, 20.346], [-3.243, 20.251, 20.092], [-1.152, 22.491, 17.666], [0.913, 15.362, 17.488], [2.988, 17.648, 20.296], [0.91, 15.756, 20.161], [2.983, 18.0, 17.604], [-4.992, 8.098, 14.234], [-2.503, 4.045, 14.25], [-1.652, 7.202, 14.247], [-0.846, 10.355, 14.239], [0.004, 0.007, 14.244], [0.827, 3.161, 14.227], [1.672, 6.303, 14.223], [2.496, 9.448, 14.227], [4.155, 2.246, 14.228], [5.002, 5.392, 14.232], [1.247, 11.48, 13.012], [3.753, 7.425, 13.003], [-3.741, 6.074, 13.014], [-2.914, 9.221, 13.011], [-2.078, 12.374, 13.008], [-1.249, 2.028, 13.011], [-0.423, 5.18, 13.007], [0.414, 8.33, 13.005], [2.078, 1.125, 13.003], [2.915, 4.275, 12.995], [-4.996, 8.099, 11.381], [-2.498, 4.051, 11.384], [-1.665, 7.2, 11.382], [-0.833, 10.352, 11.381], [-0.0, 0.001, 11.382], [0.832, 3.152, 11.376], [1.665, 6.301, 11.374], [2.498, 9.452, 11.379], [4.164, 2.249, 11.376], [4.997, 5.399, 11.376], [1.249, 11.476, 9.847], [3.747, 7.425, 9.847], [-3.747, 6.075, 9.847], [-2.914, 9.226, 9.847], [-2.082, 12.376, 9.847], [-1.249, 2.025, 9.847], [-0.416, 5.175, 9.847], [0.416, 8.326, 9.847], [2.082, 1.125, 9.847], [2.914, 4.275, 9.847], [-4.996, 8.1, 8.223], [-2.498, 4.05, 8.223], [-1.665, 7.2, 8.223], [-0.833, 10.351, 8.223], [0.0, 0.0, 8.223], [0.833, 3.15, 8.223], [1.665, 6.3, 8.223], [2.498, 9.45, 8.223], [4.163, 2.25, 8.223], [4.996, 5.4, 8.223], [1.249, 11.476, 6.992], [3.747, 7.425, 6.992], [-3.747, 6.075, 6.992], [-2.914, 9.226, 6.992], [-2.082, 12.376, 6.992], [-1.249, 2.025, 6.992], [-0.416, 5.175, 6.992], [0.416, 8.326, 6.992], [2.082, 1.125, 6.992], [2.914, 4.275, 6.992]]}}, {"contact_thickness": "1 layer", "contact_strains": [0.0224, 0.0097], "area_A2": 187.35, "weight": 0.203, "values": {"electron_barrier_eV": 0.663, "hole_barrier_eV": 0.882, "work_function_of_slab_underside_eV": 3.819, "vacuum_level_change_on_adding_sheet_eV": 0.112, "rigid_work_of_separation_J_per_m2": 0.362, "spacing_between_outer_planes_A": 3.246}, "largest_force_eV_per_A": 0.02, "structure_from_learned_potential": {"cell_A": [[-8.326, 9.0, 0.0], [-12.489, -9.0, 0.0], [0.0, 0.0, 27.226]], "symbols": ["Sn", "Sn", "Se", "Se", "Sn", "Sn", "Se", "Se", "Sn", "Sn", "Se", "Se", "Sn", "Sn", "Se", "Se", "Sn", "Sn", "Se", "Se", "Sn", "Sn", "Se", "Se", "Sn", "Sn", "Se", "Se", "Sn", "Sn", "Se", "Se", "Sn", "Sn", "Se", "Se", "Sn", "Sn", "Se", "Se", "Se", "Se", "Se", "Se", "Se", "Se", "Se", "Se", "Se", "Se", "Se", "Se", "Se", "Se", "Se", "Se", "Ta", "Ta", "Ta", "Ta", "Ta", "Ta", "Ta", "Ta", "Ta", "Ta", "Ta", "Ta", "Ta", "Ta", "Ta", "Ta", "Ta", "Ta", "Ta", "Ta", "Ta", "Ta", "Ta", "Ta", "Ta", "Ta", "Ta", "Ta", "Ta", "Ta", "Ta", "Ta", "Ta", "Ta", "Ta", "Ta", "Ta", "Ta", "Ta", "Ta", "Ta", "Ta", "Ta", "Ta", "Ta", "Ta", "Ta", "Ta", "Ta", "Ta", "Ta", "Ta", "Ta", "Ta", "Ta", "Ta", "Ta", "Ta", "Ta", "Ta", "Ta", "Ta", "Ta", "Ta", "Se", "Se", "Se", "Se", "Se", "Se", "Se", "Se", "Se", "Se", "Se", "Se", "Se", "Se", "Se", "Se"], "positions_A": [[-30.595, 2.909, 17.303], [-28.52, 5.184, 20.226], [-30.6, 3.297, 19.984], [-28.515, 5.531, 17.534], [-26.435, -1.576, 17.334], [-24.359, 0.694, 20.2], [-26.442, -1.2, 20.016], [-24.361, 1.031, 17.497], [-26.44, 2.911, 17.306], [-24.355, 5.193, 20.205], [-26.435, 3.296, 19.986], [-24.346, 5.532, 17.503], [-26.433, 7.412, 17.299], [-24.356, 9.693, 20.205], [-26.434, 7.803, 19.974], [-24.35, 10.036, 17.503], [-22.274, -1.594, 17.298], [-20.195, 0.693, 20.194], [-22.274, -1.198, 19.97], [-20.197, 1.05, 17.495], [-22.288, 2.93, 17.349], [-20.193, 5.209, 20.185], [-22.269, 3.3, 20.029], [-20.188, 5.543, 17.473], [-22.27, 7.433, 17.342], [-20.199, 9.695, 20.219], [-22.272, 7.793, 20.034], [-20.186, 10.016, 17.511], [-18.109, 2.925, 17.366], [-16.027, 5.206, 20.183], [-18.108, 3.307, 20.039], [-16.033, 5.542, 17.473], [-18.105, 7.446, 17.378], [-16.035, 9.698, 20.211], [-18.114, 7.794, 20.072], [-16.035, 10.019, 17.502], [-13.936, 2.902, 17.308], [-11.869, 5.191, 20.209], [-13.946, 3.303, 19.987], [-11.87, 5.535, 17.51], [-6.235, -4.493, 14.089], [-9.621, -5.056, 14.068], [-13.002, -5.626, 14.073], [0.0, -0.002, 14.087], [-3.382, -0.565, 14.102], [-6.765, -1.117, 14.079], [-10.147, -1.685, 14.053], [-13.534, -2.251, 14.065], [-16.917, -2.806, 14.073], [-3.897, 2.821, 14.098], [-7.281, 2.264, 14.081], [-10.66, 1.691, 14.078], [-14.046, 1.132, 14.105], [-17.435, 0.568, 14.098], [-7.804, 5.632, 14.065], [-11.178, 5.061, 14.078], [-12.616, 3.096, 12.889], [-15.997, 2.533, 12.896], [-11.055, -7.034, 12.887], [-18.866, -1.398, 12.881], [-9.759, 7.034, 12.882], [-4.809, -2.53, 12.889], [-8.189, -3.091, 12.886], [-11.578, -3.658, 12.883], [-14.96, -4.222, 12.889], [-1.952, 1.402, 12.896], [-5.327, 0.846, 12.899], [-8.713, 0.286, 12.888], [-12.103, -0.277, 12.892], [-15.483, -0.834, 12.894], [-5.849, 4.223, 12.883], [-9.233, 3.66, 12.878], [-6.245, -4.501, 11.291], [-9.627, -5.062, 11.282], [-13.008, -5.627, 11.284], [-0.001, -0.001, 11.291], [-3.383, -0.565, 11.297], [-6.766, -1.126, 11.287], [-10.148, -1.69, 11.276], [-13.529, -2.253, 11.282], [-16.911, -2.813, 11.286], [-3.901, 2.812, 11.294], [-7.284, 2.248, 11.289], [-10.667, 1.684, 11.288], [-14.049, 1.123, 11.298], [-17.433, 0.563, 11.295], [-7.805, 5.624, 11.282], [-11.187, 5.06, 11.288], [-12.62, 3.094, 9.776], [-16.002, 2.531, 9.776], [-11.058, -7.032, 9.776], [-18.864, -1.406, 9.776], [-9.757, 7.032, 9.776], [-4.814, -2.531, 9.776], [-8.196, -3.094, 9.776], [-11.579, -3.656, 9.776], [-14.961, -4.219, 9.776], [-1.952, 1.406, 9.776], [-5.334, 0.844, 9.776], [-8.717, 0.281, 9.776], [-12.099, -0.281, 9.776], [-15.482, -0.844, 9.776], [-5.854, 4.219, 9.776], [-9.237, 3.656, 9.776], [-6.245, -4.5, 8.184], [-9.627, -5.063, 8.184], [-13.01, -5.625, 8.184], [0.0, 0.0, 8.184], [-3.383, -0.562, 8.184], [-6.765, -1.125, 8.184], [-10.148, -1.688, 8.184], [-13.53, -2.25, 8.184], [-16.913, -2.813, 8.184], [-3.903, 2.813, 8.184], [-7.286, 2.25, 8.184], [-10.668, 1.688, 8.184], [-14.051, 1.125, 8.184], [-17.433, 0.562, 8.184], [-7.806, 5.625, 8.184], [-11.188, 5.063, 8.184], [-12.62, 3.094, 7.0], [-16.002, 2.531, 7.0], [-11.058, -7.032, 7.0], [-18.864, -1.406, 7.0], [-9.757, 7.032, 7.0], [-4.814, -2.531, 7.0], [-8.196, -3.094, 7.0], [-11.579, -3.656, 7.0], [-14.961, -4.219, 7.0], [-1.952, 1.406, 7.0], [-5.334, 0.844, 7.0], [-8.717, 0.281, 7.0], [-12.099, -0.281, 7.0], [-15.482, -0.844, 7.0], [-5.854, 4.219, 7.0], [-9.237, 3.656, 7.0]]}, "structure_after_dft": {"cell_A": [[-8.326, 9.0, 0.0], [-12.489, -9.0, 0.0], [0.0, 0.0, 27.226]], "symbols": ["Sn", "Sn", "Se", "Se", "Sn", "Sn", "Se", "Se", "Sn", "Sn", "Se", "Se", "Sn", "Sn", "Se", "Se", "Sn", "Sn", "Se", "Se", "Sn", "Sn", "Se", "Se", "Sn", "Sn", "Se", "Se", "Sn", "Sn", "Se", "Se", "Sn", "Sn", "Se", "Se", "Sn", "Sn", "Se", "Se", "Se", "Se", "Se", "Se", "Se", "Se", "Se", "Se", "Se", "Se", "Se", "Se", "Se", "Se", "Se", "Se", "Ta", "Ta", "Ta", "Ta", "Ta", "Ta", "Ta", "Ta", "Ta", "Ta", "Ta", "Ta", "Ta", "Ta", "Ta", "Ta", "Ta", "Ta", "Ta", "Ta", "Ta", "Ta", "Ta", "Ta", "Ta", "Ta", "Ta", "Ta", "Ta", "Ta", "Ta", "Ta", "Ta", "Ta", "Ta", "Ta", "Ta", "Ta", "Ta", "Ta", "Ta", "Ta", "Ta", "Ta", "Ta", "Ta", "Ta", "Ta", "Ta", "Ta", "Ta", "Ta", "Ta", "Ta", "Ta", "Ta", "Ta", "Ta", "Ta", "Ta", "Ta", "Ta", "Ta", "Ta", "Se", "Se", "Se", "Se", "Se", "Se", "Se", "Se", "Se", "Se", "Se", "Se", "Se", "Se", "Se", "Se"], "positions_A": [[-30.573, 2.917, 17.302], [-28.513, 5.162, 20.258], [-30.581, 3.276, 19.985], [-28.516, 5.53, 17.585], [-26.405, -1.587, 17.343], [-24.353, 0.665, 20.196], [-26.429, -1.224, 20.023], [-24.369, 1.04, 17.521], [-26.441, 2.938, 17.316], [-24.367, 5.2, 20.21], [-26.433, 3.3, 19.997], [-24.36, 5.568, 17.529], [-26.461, 7.434, 17.29], [-24.367, 9.69, 20.21], [-26.454, 7.817, 19.964], [-24.36, 10.045, 17.531], [-22.273, -1.615, 17.273], [-20.213, 0.68, 20.192], [-22.282, -1.208, 19.943], [-20.225, 1.065, 17.521], [-22.313, 2.959, 17.363], [-20.202, 5.209, 20.16], [-22.289, 3.321, 20.042], [-20.193, 5.566, 17.47], [-22.287, 7.482, 17.364], [-20.184, 9.684, 20.224], [-22.274, 7.807, 20.054], [-20.164, 10.018, 17.535], [-18.13, 2.938, 17.376], [-16.02, 5.179, 20.167], [-18.122, 3.309, 20.049], [-16.023, 5.535, 17.481], [-18.094, 7.465, 17.406], [-16.012, 9.671, 20.213], [-18.098, 7.785, 20.097], [-16.012, 10.018, 17.525], [-13.928, 2.908, 17.318], [-11.851, 5.148, 20.236], [-13.939, 3.281, 19.997], [-11.855, 5.505, 17.563], [-6.241, -4.495, 14.094], [-9.62, -5.055, 14.077], [-13.001, -5.632, 14.083], [-0.001, 0.002, 14.091], [-3.394, -0.564, 14.106], [-6.775, -1.116, 14.089], [-10.154, -1.688, 14.071], [-13.532, -2.258, 14.078], [-16.908, -2.81, 14.083], [-3.892, 2.81, 14.102], [-7.282, 2.254, 14.088], [-10.672, 1.68, 14.084], [-14.052, 1.122, 14.112], [-17.431, 0.574, 14.101], [-7.803, 5.628, 14.082], [-11.188, 5.059, 14.091], [-12.622, 3.094, 12.894], [-15.996, 2.533, 12.895], [-11.053, -7.035, 12.885], [-18.863, -1.397, 12.891], [-9.762, 7.034, 12.895], [-4.813, -2.53, 12.893], [-8.19, -3.09, 12.877], [-11.578, -3.661, 12.871], [-14.961, -4.226, 12.884], [-1.953, 1.397, 12.894], [-5.331, 0.844, 12.895], [-8.718, 0.286, 12.88], [-12.108, -0.28, 12.885], [-15.484, -0.835, 12.894], [-5.848, 4.221, 12.888], [-9.236, 3.66, 12.887], [-6.243, -4.5, 11.283], [-9.626, -5.062, 11.276], [-13.01, -5.628, 11.279], [-0.001, -0.001, 11.284], [-3.384, -0.564, 11.288], [-6.765, -1.123, 11.281], [-10.149, -1.688, 11.274], [-13.532, -2.251, 11.278], [-16.913, -2.811, 11.282], [-3.902, 2.812, 11.286], [-7.284, 2.252, 11.282], [-10.669, 1.688, 11.281], [-14.051, 1.126, 11.289], [-17.432, 0.564, 11.286], [-7.805, 5.627, 11.282], [-11.188, 5.063, 11.284], [-12.62, 3.094, 9.785], [-16.002, 2.531, 9.785], [-11.058, -7.032, 9.785], [-18.864, -1.406, 9.785], [-9.757, 7.032, 9.785], [-4.814, -2.531, 9.785], [-8.196, -3.094, 9.785], [-11.579, -3.656, 9.785], [-14.961, -4.219, 9.785], [-1.952, 1.406, 9.785], [-5.334, 0.844, 9.785], [-8.717, 0.281, 9.785], [-12.099, -0.281, 9.785], [-15.482, -0.844, 9.785], [-5.854, 4.219, 9.785], [-9.237, 3.656, 9.785], [-6.245, -4.5, 8.183], [-9.627, -5.063, 8.183], [-13.01, -5.625, 8.183], [0.0, 0.0, 8.183], [-3.383, -0.562, 8.183], [-6.765, -1.125, 8.183], [-10.148, -1.688, 8.183], [-13.53, -2.25, 8.183], [-16.913, -2.813, 8.183], [-3.903, 2.813, 8.183], [-7.286, 2.25, 8.183], [-10.668, 1.688, 8.183], [-14.051, 1.125, 8.183], [-17.433, 0.562, 8.183], [-7.806, 5.625, 8.183], [-11.188, 5.063, 8.183], [-12.62, 3.094, 6.977], [-16.002, 2.531, 6.977], [-11.058, -7.032, 6.977], [-18.864, -1.406, 6.977], [-9.757, 7.032, 6.977], [-4.814, -2.531, 6.977], [-8.196, -3.094, 6.977], [-11.579, -3.656, 6.977], [-14.961, -4.219, 6.977], [-1.952, 1.406, 6.977], [-5.334, 0.844, 6.977], [-8.717, 0.281, 6.977], [-12.099, -0.281, 6.977], [-15.482, -0.844, 6.977], [-5.854, 4.219, 6.977], [-9.237, 3.656, 6.977]]}}], "run_times": ["starting structure from the learned potential PET-MAD, 2 runs (84 to 136 atoms): 27 to 34 s each on 16 vCPUs (AMD EPYC).", "r²SCAN+rVV10 relaxation in our DFT code (84 atoms): 714 s on 16 vCPUs (Intel Xeon).", "r²SCAN+rVV10 single point in our DFT code, 2 runs (84 to 136 atoms): 111 to 230 s each on 60 vCPUs (AMD EPYC, Intel Xeon).", "r²SCAN+rVV10 single points on the whole and its two parts in our DFT code (84 atoms): 218 s on 16 vCPUs (Intel Xeon).", "r²SCAN+rVV10 relaxation in our DFT code (136 atoms): 1,016 s on 60 vCPUs (AMD EPYC).", "r²SCAN+rVV10 single points on the whole and its two parts in our DFT code (136 atoms): 196 s on 60 vCPUs (AMD EPYC)."]}